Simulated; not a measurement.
{"formula": "Ca5ScAg6", "space_group": "Cmmm", "property": "Bader charges", "method": {"name": "r²SCAN, with Bader's analysis of the density", "program": "our DFT code", "known_error": "In our tests on over 100 crystals, our DFT code's and VASP's mean charges of an element differed by 0.01 e in the median, and by about 0.3 e at most, in perchlorates, where our DFT code's match a calculation with all the electrons."}, "notes": ["Sites are numbered by element in the order of the structure's list, and are given only where an element's atoms differ by 0.05 e or more.", "A Bader charge is not an oxidation state: in a salt it's usually smaller, and in an alloy it also counts how the atoms share the space.", "Our own script averages the atoms' charges, and gives any maximum of the density on a bond between two like atoms of a non-metal or metalloid to those atoms.", "Electrons between the atoms, as in an electride, count as an atom's unless the density has a maximum there."], "values": {"mean_charges_e": {"Ca": 1.33, "Sc": 1.49, "Ag": -1.36}, "charges_of_unlike_sites_e": {"Ag1": -1.29, "Ag2": -1.39}, "mean_basin_volumes_Å3": {"Ca": 15.0, "Sc": 13.2, "Ag": 33.4}}, "structure": {"cell": {"a": 5.124, "b": 15.569, "c": 7.228}, "sites": [["Ca", "2a", 0, 0, 0], ["Ca", "4i", 0, 0.3327, 0], ["Ca", "4j", 0, 0.3316, 0.5], ["Sc", "2d", 0, 0, 0.5], ["Ag", "4l", 0, 0.5, 0.2802], ["Ag", "8n", 0, 0.155, 0.2632]], "relaxed_in": "r²SCAN", "starting_structure": "a calculated one from the Alexandria database"}, "ground_state": {"method": "r²SCAN", "program": "our DFT code", "energy_above_hull_meV_per_atom": 40, "magnetic_order": "none"}, "run_times": {"this_property": ["Our DFT code, r²SCAN single point with Bader charges (12 atoms, 320 k-points): 10 s on 16 vCPUs (AMD EPYC)."]}}